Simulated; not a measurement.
{"formula": "K2LaNpO6", "space_group": "Fm-3m", "property": "band gap", "method": {"name": "HSE06, without phonons or spin–orbit coupling, but for the values that name the coupling", "program": "dft", "known_error": "In our three tests on gaps that end in an empty f level, HSE06 without spin–orbit coupling lay 0 to 1.1 eV above the measured optical gap."}, "notes": ["The change that spin–orbit coupling makes to the gap is from HSE06 made self-consistent with it."], "structure": {"cell": {"a": 8.786}, "sites": [["K", "8c", 0.25, 0.25, 0.25], ["La", "4a", 0, 0, 0], ["Np", "4b", 0.5, 0.5, 0.5], ["O", "24e", 0.2708, 0, 0]], "relaxed_in": "r²SCAN", "starting_structure": "a calculated one from the Alexandria database"}, "values": {"band_gap_eV": 3.16, "gap_type": "direct", "valence_top_at": "Γ", "conduction_bottom_at": "Γ", "least_direct_gap_eV": 3.16, "band_gap_with_spin_orbit_eV": 2.68, "gap_type_with_spin_orbit": "indirect", "least_direct_gap_with_spin_orbit_eV": 2.72}, "ground_state": {"method": "r²SCAN", "program": "dft", "energy_above_hull_meV_per_atom": 26, "band_gap_eV": 1.39, "band_gap_with_spin_orbit_eV": 0.99, "magnetic_order": "none"}, "run_times": {"this_property": ["HSE06 single point with band energies, 2 runs (10 atoms): 17 s (3×3×3 k-mesh, bands at 1 k-point) and 38 s (5×5×5 k-mesh, bands at 3 k-points) on 16 vCPUs (Intel Xeon).", "HSE06+SOC single point with band energies (10 atoms, 3×3×3 k-mesh, bands at 1 k-point): 83 s on 16 vCPUs (Intel Xeon).", "Together these used 37 vCPU-minutes."]}}